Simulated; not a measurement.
{"formula": "AgPdZr2F11", "space_group": "C2/m", "property": "pair of antisites", "of": {"defect": "Ag and Pd on each other's sites", "charge": 0}, "method": {"name": "r²SCAN supercell, relaxed in a fixed cell", "program": "dft", "known_error": "It wasn't checked against measurement; in our tests larger cells changed it by up to 0.52 eV, and may change it by more where the two atoms aren't neighbours or leave their sites."}, "notes": ["Two nearby atoms of unlike elements, from among Ag, Pd and Zr, were exchanged in an antiferromagnetic supercell of 90 atoms that repeats every 10.5 Å, and all atoms were relaxed in the fixed cell.", "Only the neutral defect was calculated, though in a crystal with a gap a charged one may cost less.", "The remaining notes are on the crystal's structure and ground state.", "r²SCAN can choose the wrong magnetic order, or give one to a crystal that really has none."], "caution": "The crystal's structure or ground state is in some doubt; see the notes after the results.", "values": {"energy_to_exchange_two_nearby_atoms_eV": 1.1}, "structure": {"cell": {"a": 9.461, "b": 6.992, "c": 7.842, "beta": 116.26}, "sites": [["Ag", "2a", 0, 0, 0], ["Pd", "2c", 0, 0, 0.5], ["Zr", "4i", 0.4931, 0, 0.7638], ["F", "2d", 0, 0.5, 0.5], ["F", "4g", 0, 0.3361, 0], ["F", "4i", 0.2555, 0, 0.6539], ["F", "4i", 0.2767, 0, 0.1078], ["F", "8j", 0.0171, 0.2151, 0.3081]], "relaxed_in": "r²SCAN", "starting_structure": "a measured one from the Crystallography Open Database"}, "ground_state": {"method": "r²SCAN", "program": "dft", "energy_above_hull_meV_per_atom": 22, "magnetic_order": "antiferromagnetic"}, "notes_on_the_results": {"notes": ["The cheapest pair is Ag–Pd (3.92 Å), whose exchange takes 1.10 eV.", "The mean distance to the atoms that were nearest to each site goes from 2.36 to 2.21 Å with Pd on Ag's site (4 F) and from 2.18 to 2.33 Å with Ag on Pd's site (6 F). The distances that shorten by 0.4 Å or more, to under 3.6 Å, are 1 F–F from 3.76 to 3.36 Å and 2 F–F from 4.04 to 3.59 Å.", "The exchanged atoms' moments: Pd +1.3 μB, against +1.5 on its own site. Each is counted in a sphere whose size follows the atom's shortest bond, so part of a change can come from that. The crystal's gap in r²SCAN is 1.39 eV, and the swap leaves 1.0 empty states about 0.1 eV above the valence band. Further empty levels lie down to about 0.3 eV under the conduction band.", "A learned potential (PET-OMat) gave DFT its first guesses, and found no other low minimum by pushing the atoms around this pair, leaving aside any in which it goes back. Also relaxed: Pd–Zr (4.08 Å), 0.88 eV higher; Pd–Zr (4.18 Å), 0.97 eV higher. Further pairs were relaxed only with that potential, which puts Ag–Zr (3.94 Å) and Ag–Zr (4.31 Å) higher, though it can misrank them.", "The remaining notes are on the crystal's structure and ground state.", "Without a U, the gap in r²SCAN of a compound with moments on an open d shell can be several times too narrow."]}, "run_times": {"this_property": ["The learned potential PET-OMat, relaxations of a supercell with an antisite pair (90 atoms, 5 defect positions): 6.8 min on 16 vCPUs (AMD EPYC).", "r²SCAN relaxation in a fixed cell, 4 runs (90 atoms, 8 k-points, spin-polarised): from 73 s to 5.7 min (both of those: 7 steps) on 16 vCPUs, summing to 11 min.", "r²SCAN single point, 15 runs (spin-polarised): from 9 s (30 atoms, 36 k-points) to 3.6 min (90 atoms, 8 k-points) on 16 vCPUs, summing to 26 min.", "Together these used 12 vCPU-hours.", "Its runs, timed or not, include those on the perfect crystal."]}}